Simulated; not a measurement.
{"material": "amorphous SiO₂/largely crystalline HfO₂ with an oxide layer of 50% Lu and 50% Ti", "family": "dipole layers between amorphous silica and largely crystalline hafnia", "design": {"dopant": "Lu", "codopant": "Ti", "share": 50}, "added_cations_1e14_per_cm2": {"Lu": 3.63, "Ti": 3.63}, "method": "Learned potentials made this structure. NEP89 quenched the two films, and PET-MAD relaxed them, and then, with every mass set to 25 u, melted the middle of the stack at 5000 K, held it at 3200 K for 4.5 ps, cooled it to 1400 K in 9 ps and then to 100 K, and relaxed it. r²SCAN at 500 eV (PAW, Γ point, dipole correction) then relaxed it for up to 12 steps, towards 0.12 eV/Å. Atoms tagged 0 stayed where the potentials put them, and those tagged 2 moved as one body. The undoped stacks' and crystalline oxides' values were calculated beforehand in the DFT code, with the same PAW files. A threshold shift is the vacuum step of a blank, which is the same stack with a layer of HfO₂, less this stack's.", "check_against_measurements": "This method missed its check: for six elements, differences between mean shifts were 0.32 V off, where 0.25 was allowed and predicting no change gives 0.44. That supports a large change's direction, and not its size. The other quantities are unchecked. No measured shift was compared for Lu. Measured with Ti alone, in other stacks: about +0.25 V for 1 nm of its oxide (Maeng et al., Applied Physics Letters 96, 082905, 2010).", "limits": "There is no silicon channel, gate metal or fixed charge, and the layer was put at the interface by hand. The potentials have no explicit long-range electrostatics. PET-MAD's energies favour large dipoles more than r²SCAN's do, so it probably exaggerates differences between layers. The slab's free faces can set its gap. The melt's height is fixed by an assumed volume for each oxide, which the added thickness mostly repeats.", "note": "This is one small glass. Its step scatters from glass to glass by 0.6 to 1.2 V, depending on the layer, so only the mean of many is a prediction. A state's shares are as the DFT code divides it among the atoms, and another division would give other shares.", "zero_of_the_shifts": "The blank only adds HfO₂ to HfO₂, which should shift nothing, yet its vacuum step lies 0.26 ± 0.05 V from that of the stack with no layer, for an unknown cause. So the zero of these shifts is unsure by about that much, and those from the blank were mostly more negative than the measured ones. This layer's mean shift is negative from the blank and positive from the stack with no layer, so the calculation doesn't show which way it moves a threshold.", "threshold_shift_of_all_cells_V": {"mean": -0.128, "standard_error": 0.069, "cells": 127, "mean_from_the_stack_with_no_layer": 0.135}, "r2SCAN": {"vacuum_step_hafnia_less_silica_eV": -1.844, "slab_gap_eV": 3.127, "highest_filled_state_shares": {"Si": 0.03, "O": 0.91, "Hf": 0.0, "Ti": 0.0, "Lu": 0.06}, "lowest_empty_state_shares": {"Si": 0.0, "O": 0.19, "Hf": 0.03, "Ti": 0.77, "Lu": 0.01}, "threshold_shift_V": 0.301, "largest_force_left_eV_per_angstrom": 0.831, "dopants": {"Lu": {"effective_coordination_number": 5.25, "oxygen_bond_angstrom": 2.204, "share_of_its_oxygens_on_Si": 0.59, "share_of_its_oxygens_on_Hf": 0.18}, "Ti": {"effective_coordination_number": 4.62, "oxygen_bond_angstrom": 1.886, "share_of_its_oxygens_on_Si": 0.12, "share_of_its_oxygens_on_Hf": 0.62}}, "Si_O_Si_bridges": 43, "oxygens_on_one_Si": 10, "O_O_bonds": 0}, "structure_from_the_learned_potentials": {"cell_angstrom": [10.5, 10.5, 29.0], "elements": "Si O Si Si Si O O O O Si O O Si O O O O O Si O O Si O O Si Si O Si O Si O O O O Si O O Si O Si O O O Si Si O Si Si Si O Si O O O Si O O O O O O O O Si O O O O O Si O O Hf O Hf O O O O O O Hf O O O Hf Hf O Hf O O Hf Hf Hf O O Hf O Hf O O Hf Hf Hf O Hf O O O Hf O O Hf Hf Hf O O O O O O Hf O O Hf O O O O O O O O O O Hf O O Hf Hf O O O O O Ti O O O Ti Lu Lu O O O O O Ti O O O Lu Ti Lu O O", "tags": "0000100111000100000111001101100111011011100001101100001110011011110010002212121222122121222221112111211221222211221221211221112222211111121111111111111111111111111111", "positions_angstrom": [[8.664, 9.329, 6.359], [10.185, 8.838, 6.298], [7.684, 6.596, 6.212], [7.259, 2.282, 8.638], [7.338, 8.312, 11.725], [2.057, 10.131, 6.28], [5.978, 1.662, 7.844], [1.702, 4.994, 12.139], [5.937, 7.447, 11.972], [2.879, 2.387, 9.21], [9.453, 3.037, 5.365], [3.985, 9.291, 7.755], [4.941, 5.082, 6.385], [10.162, 9.61, 10.566], [10.035, 4.465, 7.614], [1.264, 8.725, 8.344], [8.048, 9.364, 7.879], [1.68, 3.224, 8.412], [7.469, 8.053, 8.679], [3.204, 10.379, 12.8], [3.887, 7.435, 10.093], [2.421, 0.438, 11.515], [6.226, 5.941, 5.869], [8.746, 0.332, 5.749], [5.376, 4.368, 9.253], [4.784, 6.596, 11.184], [8.416, 2.32, 7.523], [10.261, 10.322, 12.074], [4.197, 3.297, 9.369], [5.539, 1.998, 6.299], [4.389, 0.881, 6.028], [9.692, 5.699, 12.273], [0.863, 7.272, 10.714], [7.307, 1.2, 9.85], [3.386, 0.126, 7.07], [2.79, 1.786, 10.7], [0.302, 4.873, 9.99], [2.026, 5.938, 6.233], [0.26, 9.161, 13.088], [6.144, 0.389, 10.751], [6.871, 3.762, 9.117], [6.88, 1.986, 5.376], [7.811, 8.13, 5.611], [4.512, 8.522, 9.057], [0.859, 4.606, 8.528], [9.056, 0.68, 12.72], [8.764, 4.7, 13.311], [1.22, 8.806, 6.722], [0.537, 5.758, 11.306], [5.518, 5.364, 10.484], [9.922, 4.499, 5.986], [8.8, 5.603, 5.59], [1.813, 5.718, 7.834], [5.887, 7.891, 8.538], [9.053, 1.784, 13.932], [8.103, 7.514, 18.415], [5.51, 1.494, 11.722], [4.932, 5.23, 7.989], [3.539, 5.602, 5.767], [2.239, 9.616, 10.522], [7.179, 4.378, 12.974], [0.9, 5.006, 5.469], [5.094, 9.869, 9.958], [0.964, 8.759, 9.984], [7.896, 7.906, 10.23], [3.211, 0.023, 17.737], [4.967, 3.49, 6.075], [1.839, 7.519, 5.98], [0.94, 0.908, 12.0], [8.409, 1.913, 5.952], [7.998, 6.759, 7.827], [3.024, 1.074, 8.313], [6.072, 5.407, 22.109], [7.183, 3.657, 21.818], [4.17, 0.337, 19.545], [9.905, 0.155, 21.621], [9.141, 2.411, 17.728], [7.514, 1.908, 23.632], [6.133, 6.116, 16.18], [4.705, 1.904, 23.584], [9.904, 3.65, 21.617], [3.407, 0.154, 23.207], [0.784, 3.739, 17.838], [1.935, 0.154, 21.815], [7.185, 0.159, 21.819], [6.739, 9.005, 18.209], [0.82, 1.904, 22.098], [3.229, 5.432, 19.685], [0.822, 8.904, 22.1], [2.263, 8.905, 23.63], [2.262, 1.907, 23.624], [8.66, 3.654, 23.205], [0.822, 5.403, 22.099], [6.868, 5.621, 18.146], [0.572, 1.876, 19.97], [2.244, 4.555, 15.162], [6.072, 8.908, 22.107], [4.696, 4.02, 14.399], [9.815, 6.998, 19.433], [7.572, 1.844, 14.528], [4.656, 0.157, 21.624], [1.748, 8.894, 17.317], [9.881, 0.297, 19.525], [8.659, 0.157, 23.207], [7.516, 5.405, 23.635], [0.452, 1.874, 16.764], [9.957, 1.905, 23.577], [4.706, 5.406, 23.583], [1.934, 7.154, 21.817], [6.069, 1.908, 22.108], [4.731, 1.547, 15.423], [5.519, 7.251, 18.203], [3.408, 7.153, 23.209], [3.405, 3.654, 23.208], [7.264, 1.848, 18.488], [9.902, 7.153, 21.617], [4.706, 8.904, 23.58], [5.762, 9.022, 19.957], [2.263, 5.404, 23.629], [8.487, 1.989, 20.033], [3.333, 2.102, 19.548], [8.662, 7.155, 23.208], [7.516, 8.911, 23.634], [0.572, 5.343, 19.914], [9.893, 3.508, 19.437], [3.124, 7.118, 17.533], [4.654, 7.155, 21.624], [9.958, 5.402, 23.574], [4.654, 3.655, 21.625], [1.935, 3.656, 21.812], [9.958, 8.9, 23.576], [4.086, 5.956, 12.47], [0.042, 8.887, 19.895], [5.81, 1.933, 19.997], [5.773, 9.017, 16.368], [4.137, 7.304, 19.65], [8.659, 5.132, 18.99], [7.184, 7.158, 21.824], [4.557, 3.651, 19.434], [1.935, 5.357, 18.155], [10.125, 1.403, 15.095], [5.85, 5.414, 19.918], [3.101, 8.954, 19.689], [0.68, 7.056, 17.977], [6.994, 9.866, 11.682], [2.618, 5.556, 13.636], [6.291, 3.63, 18.057], [4.053, 6.833, 14.765], [2.283, 2.053, 16.055], [4.646, 7.408, 16.33], [5.934, 5.79, 14.009], [9.878, 7.453, 14.135], [8.171, 10.386, 18.475], [1.498, 6.921, 13.778], [5.673, 0.449, 17.975], [3.344, 9.132, 15.812], [0.752, 8.646, 15.695], [4.493, 0.069, 16.403], [0.524, 0.107, 17.782], [9.518, 3.269, 13.38], [8.732, 5.662, 14.618], [2.219, 8.936, 13.987], [3.498, 3.357, 15.795], [5.875, 2.397, 13.538], [8.2, 7.972, 13.009], [3.634, 4.147, 17.512]]}, "structure_after_r2SCAN": {"cell_angstrom": [10.5, 10.5, 29.0], "elements": "Si O Si Si Si O O O O Si O O Si O O O O O Si O O Si O O Si Si O Si O Si O O O O Si O O Si O Si O O O Si Si O Si Si Si O Si O O O Si O O O O O O O O Si O O O O O Si O O Hf O Hf O O O O O O Hf O O O Hf Hf O Hf O O Hf Hf Hf O O Hf O Hf O O Hf Hf Hf O Hf O O O Hf O O Hf Hf Hf O O O O O O Hf O O Hf O O O O O O O O O O Hf O O Hf Hf O O O O O Ti O O O Ti Lu Lu O O O O O Ti O O O Lu Ti Lu O O", "tags": "0000100111000100000111001101100111011011100001101100001110011011110010002212121222122121222221112111211221222211221221211221112222211111121111111111111111111111111111", "positions_angstrom": [[8.664, 9.329, 6.359], [10.185, 8.838, 6.298], [7.684, 6.596, 6.212], [7.259, 2.282, 8.638], [7.141, 8.294, 11.703], [2.057, 10.131, 6.28], [5.978, 1.662, 7.844], [1.305, 5.315, 12.394], [5.675, 7.531, 11.657], [2.833, 2.382, 9.187], [9.453, 3.037, 5.365], [3.985, 9.291, 7.755], [4.941, 5.082, 6.385], [10.175, 9.855, 10.303], [10.035, 4.465, 7.614], [1.264, 8.725, 8.344], [8.048, 9.364, 7.879], [1.68, 3.224, 8.412], [7.469, 8.053, 8.679], [3.316, 10.612, 12.795], [3.698, 7.392, 9.835], [2.438, 0.47, 11.514], [6.226, 5.941, 5.869], [8.746, 0.332, 5.749], [5.318, 4.332, 9.252], [4.497, 6.606, 11.007], [8.416, 2.32, 7.523], [9.993, 10.439, 11.828], [4.185, 3.217, 9.376], [5.539, 1.998, 6.299], [4.389, 0.881, 6.028], [9.329, 5.844, 11.97], [0.668, 7.407, 10.671], [7.331, 1.135, 9.8], [3.386, 0.126, 7.07], [2.464, 1.865, 10.677], [0.395, 4.927, 10.014], [2.026, 5.938, 6.233], [-0.51, 9.237, 12.875], [6.142, 0.404, 10.734], [6.83, 3.742, 9.179], [6.88, 1.986, 5.376], [7.811, 8.13, 5.611], [4.512, 8.522, 9.057], [0.859, 4.606, 8.528], [8.942, 1.089, 12.188], [8.675, 4.936, 13.222], [1.22, 8.806, 6.722], [0.304, 5.916, 11.276], [5.278, 5.295, 10.527], [9.922, 4.499, 5.986], [8.8, 5.603, 5.59], [1.813, 5.718, 7.834], [5.887, 7.891, 8.538], [8.806, 1.973, 13.569], [7.953, 8.0, 17.95], [5.473, 1.623, 11.541], [4.932, 5.23, 7.989], [3.539, 5.602, 5.767], [2.228, 9.617, 10.583], [7.044, 4.687, 13.082], [0.9, 5.006, 5.469], [5.078, 9.849, 9.985], [0.939, 8.847, 9.934], [7.869, 7.966, 10.259], [2.998, 0.689, 17.287], [4.967, 3.49, 6.075], [1.839, 7.519, 5.98], [0.947, 0.604, 12.28], [8.409, 1.913, 5.952], [7.998, 6.759, 7.827], [3.024, 1.074, 8.313], [5.832, 5.892, 21.682], [6.944, 4.142, 21.392], [4.002, 0.813, 19.121], [9.666, 0.64, 21.194], [8.913, 2.904, 17.242], [7.275, 2.393, 23.206], [6.017, 6.58, 15.812], [4.466, 2.39, 23.158], [9.664, 4.135, 21.19], [3.168, 0.639, 22.781], [0.587, 4.132, 17.419], [1.696, 0.639, 21.389], [6.946, 0.644, 21.392], [6.563, 9.482, 17.806], [0.581, 2.389, 21.671], [3.018, 5.847, 19.123], [0.582, 9.39, 21.674], [2.024, 9.39, 23.203], [2.023, 2.392, 23.197], [8.42, 4.14, 22.779], [0.582, 5.888, 21.672], [6.694, 6.09, 17.753], [0.351, 2.367, 19.577], [2.111, 5.387, 15.379], [5.833, 9.394, 21.68], [4.309, 4.444, 14.083], [9.67, 7.43, 18.987], [7.302, 1.953, 14.11], [4.416, 0.642, 21.198], [1.579, 9.395, 17.11], [9.691, 0.784, 19.105], [8.42, 0.642, 22.781], [7.277, 5.891, 23.208], [0.16, 2.318, 16.284], [9.718, 2.39, 23.15], [4.467, 5.891, 23.156], [1.695, 7.64, 21.39], [5.83, 2.393, 21.681], [4.478, 2.059, 15.116], [5.356, 7.729, 17.816], [3.169, 7.639, 22.782], [3.166, 4.14, 22.781], [7.076, 2.322, 18.047], [9.663, 7.638, 21.19], [4.466, 9.389, 23.153], [5.579, 9.536, 19.54], [2.023, 5.889, 23.202], [8.292, 2.49, 19.576], [3.141, 2.533, 19.288], [8.422, 7.64, 22.782], [7.276, 9.396, 23.207], [0.335, 5.794, 19.524], [9.72, 4.007, 19.002], [2.995, 7.569, 17.134], [4.415, 7.64, 21.197], [9.718, 5.888, 23.147], [4.415, 4.14, 21.198], [1.695, 4.141, 21.385], [9.718, 9.385, 23.15], [3.685, 6.204, 12.264], [-0.079, 9.363, 19.425], [5.623, 2.379, 19.566], [5.567, 9.484, 15.961], [3.91, 7.676, 19.193], [8.48, 5.629, 18.566], [6.944, 7.643, 21.397], [4.354, 4.086, 19.039], [1.801, 5.726, 17.44], [9.806, 1.461, 14.747], [5.615, 5.907, 19.511], [2.896, 9.401, 19.101], [0.544, 7.452, 17.551], [6.94, 9.881, 11.75], [2.365, 6.128, 13.647], [6.141, 4.119, 17.669], [3.92, 7.28, 14.43], [1.837, 2.656, 15.241], [4.464, 7.903, 15.969], [5.751, 6.273, 13.687], [9.602, 7.756, 14.279], [7.992, 10.862, 18.057], [1.281, 7.539, 13.726], [5.482, 0.903, 17.538], [3.034, 9.563, 15.525], [0.37, 9.195, 15.575], [4.266, 0.508, 16.004], [0.395, 0.678, 17.425], [9.326, 3.46, 13.149], [9.081, 5.744, 14.566], [1.616, 9.651, 13.817], [3.28, 3.728, 15.43], [5.633, 2.762, 13.258], [7.607, 7.717, 13.144], [3.5, 4.309, 17.169]]}, "run_times": ["melt and quench of 2 cells with the learned potential PET-MAD, 64 runs (166 atoms): 2,174 to 5,168 s each on 4 vCPUs (AMD EPYC, Intel Xeon).", "r²SCAN relaxation, 128 runs (166 atoms): 127 to 1,199 s each on 16 vCPUs (AMD EPYC, Intel Xeon).", "HSE06 single point, 3 runs (166 atoms): 508 to 997 s each on 16 vCPUs (AMD EPYC, Intel Xeon)."]}